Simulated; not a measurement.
{"formula": "Ca4CoNi2C5", "space_group": "C2/m", "property": "altermagnetism and spin splitting", "method": {"name": "r²SCAN", "program": "dft", "known_error": "Its classing of a given order agreed with a second analysis for all 137 antiferromagnets in our tests, so it is as sure as the calculated order and structure."}, "notes": ["These values belong to the calculated collinear order, which may well not be the real one, and another order would have others.", "The remaining notes are on the crystal's structure and ground state.", "r²SCAN puts the magnetic metals Cr, Fe and Co too low in energy beside many of their compounds, so one that has been made can seem unstable, most of all where that element is among its competing phases.", "In an intermetallic compound, boride, carbide or silicide of a transition metal, the gap in r²SCAN can be too wide as well as too narrow.", "r²SCAN can choose the wrong magnetic order, or give one to a crystal that really has none."], "structure": {"cell": {"a": 11.069, "b": 3.768, "c": 9.736, "beta": 112.78}, "sites": [["Ca", "4i", 0.0999, 0, 0.3977], ["Ca", "4i", 0.2542, 0, 0.8361], ["Co", "2a", 0, 0, 0], ["Ni", "4i", 0.4581, 0, 0.1632], ["C", "2b", 0, 0.5, 0], ["C", "4i", 0.3269, 0, 0.3883], ["C", "4i", 0.3977, 0, 0.3094]], "relaxed_in": "r²SCAN", "starting_structure": "a calculated one, made by putting other elements into a structure from the Materials Project or the Crystallography Open Database and relaxing it with the learned potential PET-OMat"}, "values": {"is_altermagnet": false, "largest_spin_moment_within_a_sphere_μB": 1.46}, "ground_state": {"method": "r²SCAN", "program": "dft", "energy_above_hull_meV_per_atom": 12, "magnetic_order": "antiferromagnetic"}, "notes_on_the_results": {"notes": ["In the calculated order, spins are opposed in all of the Co–Co pairs at 3.77 Å. The real crystal's pattern can be another.", "It isn't an altermagnet, since a translation takes one spin's atoms to the other's, which makes the two spins' bands the same at every k-point. None of the orders that were searched is one."]}}